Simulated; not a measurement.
{"formula": "GdSbO4", "space_group": "P2_1/c", "property": "relaxed structure and formation energy", "method": {"name": "r²SCAN", "program": "dft", "known_error": "On oxides and halides in our tests, it missed measured formation enthalpies by 0.07 eV per atom and volumes by 1% on average. Its competing phases and elements may have used any of our builds. Put on one zero, their energies agreed within 0.13 meV per atom in nine of ten, but about one magnetic run in fifty ended in another state."}, "notes": ["A learned potential took the relaxation's first steps, and DFT finished it. No distortion of lower symmetry was looked for, except any that an order of spins or orbitals brings, so the crystal may be unstable against one.", "The values with spin–orbit coupling rest on a further run, with no atom moved and the spins started along c. All the others leave it out.", "The hull is built from a list of measured and predicted phases of these elements, in the same method. Most of those were relaxed by a learned potential and then loosely by DFT, which in a few left the potential's cell as it was.", "A label such as O1 counts that element's sites, in the structure's order.", "The formation energy is relative to ferromagnetic hcp Gd, rhombohedral Sb and O₂ molecules.", "The gap in r²SCAN is typically 20 to 30% too narrow, by our tests.", "r²SCAN can choose the wrong magnetic order, or give one to a crystal that really has none."], "structure": {"cell": {"a": 7.632, "b": 5.408, "c": 7.549, "beta": 99.39}, "sites": [["Gd", "4e", 0.1466, 0.2252, 0.3937], ["Sb", "4e", 0.3372, 0.7314, 0.1957], ["O", "4e", 0.117, 0.5236, 0.1743], ["O", "4e", 0.176, 0.0046, 0.1239], ["O", "4e", 0.3311, 0.6286, 0.9417], ["O", "4e", 0.4363, 0.0912, 0.8034]], "relaxed_in": "r²SCAN", "before_relaxation": {"source": "a guess, made by putting other elements into another crystal's structure, and relaxing or resizing it with learned potentials", "space_group": "P2_1/c", "cell": {"a": 7.631, "b": 5.407, "c": 7.549, "beta": 99.56}, "sites": [["Gd", "4e", 0.1469, 0.2259, 0.394], ["Sb", "4e", 0.3375, 0.7314, 0.1969], ["O", "4e", 0.1169, 0.5246, 0.1755], ["O", "4e", 0.1767, 0.0058, 0.1247], ["O", "4e", 0.3317, 0.6287, 0.9427], ["O", "4e", 0.4361, 0.0915, 0.8037]]}}, "values": {"formation_energy_eV_per_atom": -2.573, "energy_above_hull_meV_per_atom": 0, "cohesive_energy_eV_per_atom": 5.56, "band_gap_eV": 3.2, "gap_is_direct": false, "least_direct_gap_eV": 3.26, "density_g_per_cm3": 7.41, "volume_Å3_per_atom": 12.81, "magnetic_order": "antiferromagnetic", "kind_of_order_is_decided_in_this_method": true, "net_moment_μB_per_formula_unit": 0.0, "formation_energy_with_spin_orbit_eV_per_atom": -2.566, "band_gap_with_spin_orbit_eV": 3.2, "dimensions_of_bonding": 3, "is_polar": false, "nearest_neighbours_Å": {"Sb–O": 1.94, "Gd–O": 2.25}, "neighbours": {"Gd": "8 O at 2.25 to 2.87 Å", "Sb": "6 O at 1.94 to 2.02 Å [SbO₆ octahedron, angles 79 to 99°]", "O1": "1 Sb at 2.01 Å and 3 Gd (1 at 2.27, 1 at 2.30 and 1 at 2.55 Å)", "O2": "1 Sb at 1.94 Å and 3 Gd (1 at 2.25, 1 at 2.40 and 1 at 2.87 Å)", "O3": "2 Sb at 1.99 and 2.01 Å (142° apart) and 1 Gd at 2.37 Å", "O4": "2 Sb at 1.98 and 2.02 Å (134° apart) and 1 Gd at 2.61 Å"}, "shortest_distances_of_other_pairs_Å": {"Gd–Sb": 3.49, "Sb–Sb": 3.67, "Gd–Gd": 3.78}, "lowest_mixture_of_other_formulas": [{"formula": "GdSb3O9", "space_group": "P2_1/m", "share_of_atoms": 0.542, "formation_energy_eV_per_atom": -1.97, "structure_is_by_analogy": true}, {"formula": "Gd3SbO7", "space_group": "Cmcm", "share_of_atoms": 0.458, "formation_energy_eV_per_atom": -3.157, "structure_is_from": "the Materials Project"}], "energy_above_that_mixture_meV_per_atom": -59}, "notes_on_the_results": {"notes": ["Through its 8 O, Gd shares edges with 6 Gd and 4 Sb, and corners with 2 Sb. Through its 6 O, Sb shares edges with 4 Gd, and corners with 2 Gd and 4 Sb (Sb–O–Sb 134 to 142°).", "Learned potentials relaxed some other structures of this formula and put them higher, and DFT didn't calculate them. The nearest are in space groups P-1 and I4_1/amd, and are estimated to lie about 125 and 185 meV per atom higher.", "The relaxed crystal is itself among the listed phases, one built by analogy with a form of SmSbO₄.", "The band gap is indirect, from a point near k = (0.37, 0, −0.52) to Γ. The least direct gap lies at Γ. Here k is in the reciprocal axes of the conventional cell."]}, "run_times": {"relaxation_and_ground_state": ["The learned potential PET-OMat, first guess at the structure, which DFT may not use (24 atoms): 8 s on 4 vCPUs (AMD EPYC).", "r²SCAN single point, 4 runs (24 atoms, 32 k-points, spin-polarised): from 40 s to 53 s (both of those: light settings) on 4 vCPUs (Intel Xeon), summing to 3.1 min.", "r²SCAN single point, 15 runs (spin-polarised): from 12 s (24 atoms, 32 k-points, light settings) to 86 s (24 atoms, 120 k-points) on 16 vCPUs, summing to 7.5 min.", "r²SCAN relaxation (24 atoms, 32 k-points, spin-polarised, 6 steps): 32 s on 16 vCPUs (Intel Xeon).", "r²SCAN single point with band energies, 3 runs (24 atoms, spin-polarised): from 25 s (24 k-points, bands at 15 k-points) to 1.9 min (120 k-points, bands at 92 k-points) on 16 vCPUs (Intel Xeon), summing to 3.6 min.", "r²SCAN+SOC single point with band energies (24 atoms, 24 k-points, bands at 15 k-points): 29 s on 16 vCPUs (AMD EPYC).", "Together these used 3.5 vCPU-hours."]}}